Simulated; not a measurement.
{"formula": "Pd8Al2Se", "space_group": "C2/m", "property": "plasma frequency and Fermi velocity", "method": {"name": "r²SCAN", "program": "The DFT code and BoltzTraP2 26.3.1", "known_error": "In our tests on 28 metals, its plasma frequencies missed the measured ones by 13% in the median and were mostly too high, most of all in the magnets Fe and FeSn, at 1.7 and 2.6 times the measured."}, "notes": ["BoltzTraP2 interpolated the bands from 7774 irreducible k-points. The sums over the Fermi surface are at 300 K, without spin–orbit coupling. The plasma frequency is Drude's, unscreened. All electrons are taken to have one mean free path λ, which isn't calculated. Correlations that make electrons heavier are left out."], "structure": {"cell": {"a": 14.902, "b": 4.113, "c": 5.731, "beta": 107.63}, "sites": [["Pd", "4i", 0.0975, 0, 0.4529], ["Pd", "4i", 0.1634, 0, 0.9578], ["Pd", "4i", 0.2952, 0, 0.7001], ["Pd", "4i", 0.4724, 0, 0.2379], ["Al", "4i", 0.3153, 0, 0.2958], ["Se", "2a", 0, 0, 0]], "relaxed_in": "r²SCAN", "starting_structure": "a calculated one from the Alexandria database"}, "values": {"plasma_frequency_eV": 3.78, "rms_fermi_velocity_1e5_m_per_s": 4.64, "resistivity_times_mean_free_path_1e-16_ohm_m2": 17.1, "lowest_plasma_frequency_eV": 3.09, "highest_plasma_frequency_eV": 4.52, "resistivity_times_mean_free_path_along_best_axis_1e-16_ohm_m2": 12.8, "resistivity_times_mean_free_path_along_worst_axis_1e-16_ohm_m2": 23.2}, "ground_state": {"method": "r²SCAN", "program": "dft", "energy_above_hull_meV_per_atom": 28, "magnetic_order": "none"}, "notes_on_the_results": {"notes": ["The plasma frequency is 4.52 eV along b, 3.59 at 5° from the normal to the ab plane and 3.09 at 5° from a, with a root mean square of 3.78. On their own k-mesh, these sums have 0.39 states per eV and atom at the Fermi level.", "The resistivity times λ is 12.8 × 10⁻¹⁶ Ω m² along b, 18.5 normal to the ab plane and 23.2 along a, with a harmonic mean of 17.1.", "The remaining notes are on the crystal's structure and ground state.", "Another structure of this formula, one built by analogy with a form of Pd₈In₂Se, in space group P4/mmm, lies 16 meV per atom below the crystal."]}, "run_times": {"this_property": ["r²SCAN single point with band energies, 18 runs (11 atoms, 288 k-points): from 13 s (bands at 128 k-points) to 50 s (bands at 947 k-points) on 16 vCPUs, summing to 7.0 min.", "BoltzTraP2, band interpolation and Boltzmann transport, 4 runs (11 atoms, 5 bands): from 4 s (128 irreducible k-points) to 48 s (2,684 irreducible k-points) on 4 vCPUs (AMD EPYC), summing to 65 s.", "BoltzTraP2, band interpolation and Boltzmann transport (11 atoms, 5 bands, 7,774 irreducible k-points): 2.3 min on 32 vCPUs (Intel Xeon).", "Together these used 3.2 vCPU-hours."]}}